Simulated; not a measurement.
{"formula": "RbEr(SeO3)Cl2", "space_group": "P2_1/c", "property": "orbital make-up of the electronic states", "method": {"name": "r²SCAN, with Löwdin's projections of the states", "program": "our DFT code", "known_error": "In our tests on 61 crystals, our DFT code and VASP agreed within 0.05 eV on a centre and 1 point on a share nine times in ten, but another choice of orbitals often changes a share by 10 to 60% of itself, and typically moves a centre by 0.1 eV, or by 0.3 for an early metal's d and 0.7 for a metal's p."}, "notes": ["Our DFT code projects the states on free atoms' orbitals, made orthogonal by Löwdin's method, and our own script averages over energy, so counts and shares are approximate.", "A shell's centre is the mean energy of the middle 80% of its filled states, over all its element's atoms, and its marks are the means around their 10% and 90% points. Its count includes its share of the bonds, so a formally empty shell has one too.", "What a shell has below the lowest energy that is counted, as in the 2s bands of N, O and F, is left out, so its count can be short.", "Energies are from the valence-band top, and states are counted down to −12 eV, or −17 for Rb 4p. A shell may have gaps between its marks, so its centre is a mean and needn't be a level. Weight in a distant band can pull a mark far out, and the centre too.", "The shares of the highest filled and the lowest empty state are means over any states that are degenerate with them. Those within 0.3 eV can differ, since a flatter band nearby can outweigh that state.", "The rest of the states lies in shells that aren't named, such as most elements' outer s, or in no orbital, as between the atoms. Most metals' empty p shells aren't projected on, so their neighbours' counts and shares take in part of that weight.", "The d shell of Er is wide enough to take in part of the neighbours' states, so its weight in the filled states can be too high.", "These states are calculated without spin–orbit coupling, which would split Rb 4p and Se 4p.", "The remaining notes are on the crystal's structure and ground state.", "Er is calculated as trivalent, with its 4f electrons held in the core, so their moment and levels are left out. Its PAW file is pslibrary's, regenerated with an added f projector that was set by agreement with VASP.", "The gap in r²SCAN is usually too narrow, but the 4f levels that are left out, above all Pr's and Tb's, can really lie inside a wide gap, and make the real one narrower still."], "values": {"filled_shells": {"Rb 4p": {"electrons_per_atom": 6.0, "centre_eV": -8.37, "lower_mark_eV": -8.5, "upper_mark_eV": -8.3}, "Er 5d": {"electrons_per_atom": 1.2, "centre_eV": -2.36, "lower_mark_eV": -5.9, "upper_mark_eV": -0.6}, "Se 4p": {"electrons_per_atom": 2.1, "centre_eV": -4.58, "lower_mark_eV": -5.9, "upper_mark_eV": -0.9}, "Cl 3p": {"electrons_per_atom": 5.6, "centre_eV": -0.61, "lower_mark_eV": -1.5, "upper_mark_eV": -0.1}, "O 2p": {"electrons_per_atom": 4.9, "centre_eV": -2.44, "lower_mark_eV": -5.7, "upper_mark_eV": -0.5}}, "shares_within_0.3_eV_of_the_valence_band_top_percent": {"Cl 3p": 77, "O 2p": 16, "Se 4p": 2, "Er 5d": 1, "the rest": 3}, "shares_within_0.3_eV_of_the_conduction_band_bottom_percent": {"Se 4p": 52, "O 2p": 22, "Er 5d": 7, "Cl 3p": 1, "the rest": 19}, "shares_of_the_highest_filled_state_percent": {"Cl 3p": 73, "O 2p": 20, "Se 4p": 3, "the rest": 4}, "shares_of_the_lowest_empty_state_percent": {"Se 4p": 56, "O 2p": 22, "Er 5d": 3, "the rest": 18}}, "structure": {"cell": {"a": 6.533, "b": 6.915, "c": 17.371, "beta": 104.96}, "sites": [["Rb", "4e", 0.2368, 0.1975, 0.0595], ["Er", "4e", 0.1371, 0.6494, 0.2591], ["Se", "4e", 0.3691, 0.154, 0.2945], ["Cl", "4e", 0.1036, 0.6569, 0.1059], ["Cl", "4e", 0.2417, 0.6321, 0.4151], ["O", "4e", 0.1803, 0.1742, 0.7562], ["O", "4e", 0.1859, 0.527, 0.7648], ["O", "4e", 0.4922, 0.6462, 0.274]], "relaxed_in": "r²SCAN", "starting_structure": "a calculated one from the Materials Project"}, "ground_state": {"method": "r²SCAN", "program": "our DFT code", "energy_above_hull_meV_per_atom": 0, "magnetic_order_without_4f_moments": "none"}, "notes_on_the_results": {"notes": ["The highest energy at which Rb 4p holds most of the states is −8.26 eV, and the next band begins 2.50 eV above that."]}, "run_times": {"this_property": ["Our DFT code, r²SCAN single point with density of states (32 atoms, 48 k-points, 288-point k-mesh for the density of states): 1.9 min on 16 vCPUs (AMD EPYC)."]}}